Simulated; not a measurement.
{"defect": "Al in place of Ga", "passivant": "H", "place": "2.6 Å into the amorphous InGaZnO₄ from interface 1, amorphous InGaZnO₄ under amorphous SiO₂", "stack": "amorphous SiO₂ on amorphous InGaZnO₄", "series": ["H beside an impurity on one Ga site of amorphous InGaZnO₄ (at Ga14) in a stack of amorphous SiO₂ on amorphous InGaZnO₄, by the impurity", "H beside Al on the Ga site of amorphous InGaZnO₄ in a stack of amorphous SiO₂ on amorphous InGaZnO₄, by its depth at interface 1, amorphous InGaZnO₄ under amorphous SiO₂"], "model": "The clean cell has 245 atoms and is 11.0 × 11.0 Å in the plane. It repeats 14 Å of amorphous InGaZnO₄ and 12 Å of amorphous SiO₂, with no vacuum. The periodic stack has 14 Å of amorphous InGaZnO₄ and 12 Å of amorphous SiO₂, with two abrupt interfaces and no hydrogen. Both glasses were melted and quenched together, with walls to keep their cations from mixing, on the learned potential NEP89, and then annealed on the learned potential PET-MAD, while a restraint kept the layers from polarising along the normal. This one was chosen from 8 that r²SCAN relaxed, by their energies, gaps, built-in fields and odd coordinations. r²SCAN aged it by keeping whichever of 644 local disturbances lowered it, and relaxed its atoms and its period at a fixed area. The disorder of so small a cell leaves a built-in field of about 0.6 V/nm in the amorphous SiO₂, in r²SCAN. It is one model of many possible local structures.", "method": "Plane-wave PAW DFT in our DFT code, with waves that fade out about a cutoff of 510 eV and end at 561, the one k-point (¼, ¼, ¼) and 0.01 eV of Gaussian smearing. The meta-GGA r²SCAN and the screened hybrid HSE06 each relaxed all the atoms, at a fixed lattice. The learned potential PET-MAD, which knows no charge, relaxed 48 starts of the bare defect and 78 with the passivant, and proposed their forms. Rough neutral single points, and then the relaxed states' orbitals, suggested which charges could be stable with the Fermi level between about -0.3 and 2.9 eV on HSE06's scale below. No charge past ±4 was tried, nor past ±2 in a cell that differs from the clean one only by an O atom or an added H. r²SCAN relaxed the likeliest forms, and any that were built by rule, with the charge +2, +1, 0 or −1 when bare and +3, +2, +1 or 0 with the passivant. In each charge that the bare defect or the passivated one held, it also relaxed any new form among the lowest two that another learned potential found from those forms and 32 or more distortions. For the bare and the passivated defect that search had two rounds, whose starts and forms are counted together, repeats included. The second had more and other distortions, and handed up to twice as many forms to r²SCAN. HSE06 relaxed the lowest of them, and further starts. Each charge's lowest state was then solved again with a free spin and a search for lower electronic states. A charge counts only if it stays at the defect, and its periodic images are removed by this study's own solution of Komsa and Pasquarello's model for layered dielectrics. The single points are only of the charges that HSE06 holds. So small a cell can't show a shallow level. A layer's band edges are calculated apart, in the same functional on a k-mesh, and lined up by the potential at its inner atoms. They are the bulk material's, and lack a thin layer's confinement, though a monolayer's are those of the lone sheet. A crystal's have r²SCAN's shift from spin–orbit coupling, which nothing else has, and a glass's lie in the tails of its bands. No energy has vibrations or temperature.", "known_errors": "Against 10 measured activation energies of H₂'s reaction with dangling bonds and of the H's loss, with zero-point terms, HSE06 was 0.35 eV off on average (16% of their size). That missed our marks, but beat predicting no change between like cases. The others' mean misses were: HISS 0.36 eV (17%), r²SCAN 0.39 eV (18%). At the Si and Ge of a channel, its barriers counted from H₂ in the gas were on average 0.33 eV too low (21%), and its energies to free an H atom 0.48 eV too high (18%). Some of the measured barriers count from H₂ dissolved in the oxide, which could move that first error by 0.1 eV (6%) either way. Those are all in Si, SiGe, SiC or SiO₂, and no other material's, passivant's or step's energy was checked. r²SCAN's anharmonic X–H stretches were on average 2.6% from 12 measured ones, some of them on free surfaces. That failed our check, as it did no better between like cases than predicting no change. Against 10 measured levels of dangling bonds at Si and SiC under SiO₂, HSE06 was 0.58 eV off on average (28% of the gap). That failed our check, as it did no better between like cases than predicting no change. On Si its +1/0 levels were on average 0.31 eV too low (28%), and its 0/−1 levels 0.13 eV too high (12%). On SiC those of a C adatom over a second-layer C, which may not be the measured centre, were 2.01 eV too high (62%). Against 46 measured levels of main-group defects in bulk crystals, placed in the middle of such stacks' channels, HSE06 gave a value for 43, and was 0.13 eV off on average (7% of the gap). That missed our marks, but beat predicting no change between like cases. Against 24 measured levels of transition metals placed likewise, HSE06 was 0.18 eV off on average (13% of the gap). That passed our check. Against 9 measured levels in insulators, which are less surely assigned, HSE06 gave a value for 7, and was 0.54 eV off on average (8% of the insulator's calculated gap), mostly too low. That missed our marks, but beat predicting no change between like cases. Against 36 measured valence offsets at insulators, HSE06 was 0.73 eV off on average (36% of their size), mostly too low. That missed our marks, but beat predicting no change between like cases. HSE06's isotropic hyperfine couplings were a median of 22% from 9 measured ones. That missed our marks, but beat predicting no change between like cases. This stack's HSE06 barrier for holes from amorphous InGaZnO₄ into amorphous SiO₂, as a mean over its interfaces, is 0.81 eV (51%) under one laboratory's measurement. A 4×4 k-mesh moved r²SCAN's formation energies of seven defects by up to 0.03 eV (about 1%) in a stack on Si that is 12 Å wide, and a Si vacancy's by 0.18 eV (about 5%) in one of 11 Å. The search for forms had one round unless the method says two, and it can miss a lower one, above all in a glass. After one round, a harder search put some charge over 0.1 eV lower in r²SCAN in 18 of 70 random defects, by 0.55 eV on average (19% of those formation energies) and up to 1.3. After two, a third round did so in 8 of 50 others, by 0.47 eV on average (23% of those formation energies) and up to 1.0. A state with fewer than two unpaired electrons had our DFT code's light search for lower electronic states, and its standard one lowered none of 180 such states. In 139 defects, VASP's r²SCAN levels on the same structures differed by 0.02 eV on average (0.8% of the first layer's HSE06 gap). In 73 cases drawn at random, a wider search from another seed found a passivated form over 0.1 eV lower in r²SCAN for 21, by up to 3.44 eV (74% of its binding energy). In 69 cases, VASP's r²SCAN binding energy on the same structures differed by 0.03 eV on average (0.5%).", "notes": ["The lone interstitial: In HSE06's charge +1 it brings the new bonds Zn45–O140 and O225–H246.", "Bare: None of the other charges that were tried gave HSE06 a deep level in that range. This cell can't show a shallow level.", "With the passivant: Other charges were tried only in r²SCAN, which gave none that HSE06 took up. This cell can't show a shallow level."], "conventions": "Edges, levels and orbitals count from each functional's own valence edge of amorphous InGaZnO₄, where that layer comes nearest to the bare defect, though a lone interstitial inside that layer counts from the edge at its own place. A built-in field makes that edge vary with depth, which moves any energy that changes the charge. A binding energy is what it takes to remove the passivant, and a reaction energy is negative where passivation gives energy off. An energy at an edge or at mid-gap has the Fermi level there in amorphous InGaZnO₄, and each defect in its lowest held charge. Atoms keep their numbers in the clean stack, added ones follow those, and z runs across the layers. Each near atom is at its periodic image nearest the defect, so a bond may cross the cell's edge. An IAO charge is an atom's charge in our DFT code's intrinsic atomic orbitals.", "band_edges_eV": {"HSE06": {"amorphous InGaZnO₄": {"valence": 0.0, "conduction": 2.62}, "amorphous SiO₂": {"valence": -0.37, "conduction": 7.1}}, "HISS": {"amorphous InGaZnO₄": {"valence": 0.0, "conduction": 3.55}, "amorphous SiO₂": {"valence": -0.5, "conduction": 8.05}}, "TASK": {"amorphous InGaZnO₄": {"valence": 0.0, "conduction": 2.47}, "amorphous SiO₂": {"valence": -0.57, "conduction": 7.93}}, "r²SCAN": {"amorphous InGaZnO₄": {"valence": 0.0, "conduction": 1.51}, "amorphous SiO₂": {"valence": -0.38, "conduction": 5.99}}}, "binding_energy_eV": {"against a free H atom": {"at the valence edge": {"HSE06": 5.67, "HISS": 6.17, "r²SCAN": 4.79}, "at mid-gap": {"HSE06": 4.36, "HISS": 4.39, "r²SCAN": 4.03}, "at the conduction edge": {"HSE06": 3.05, "HISS": 2.62, "r²SCAN": 3.28}}, "against interstitial H, as found at one place 6.0 Å into the amorphous InGaZnO₄": {"at the valence edge, where HSE06 gives that the charge +1": {"HSE06": 0.16, "r²SCAN": 0.17}, "at mid-gap, where HSE06 gives that the charge +1": {"HSE06": 0.16, "r²SCAN": 0.17}, "at the conduction edge, where HSE06 gives that the charge +1": {"HSE06": 0.16, "r²SCAN": 0.17}}}, "reaction_energy_at_mid-gap_eV": {"exchanging atoms with H₂ molecules": {"HSE06": -2.09, "HISS": -2.13, "r²SCAN": -1.7}}, "effect on the gap of amorphous InGaZnO₄": {"bare, it is neutral across the gap; with the passivant, it has the charge +1 across the gap, as a fixed charge or an ionised donor": ["HSE06", "HISS", "r²SCAN"]}, "lowest_held_charges_as_the_Fermi_level_rises_through_that_gap": {"bare": {"HSE06": ["0"], "HISS": ["0"], "TASK": ["0"], "r²SCAN": ["0"]}, "passivated": {"HSE06": ["+1"], "HISS": ["+1"], "r²SCAN": ["+1"]}}, "charge_transition_levels_eV": {"bare": "No deep level was found.", "passivated": "No deep level was found."}, "agreement_of_the_functionals": {"spread_of_the_binding_energy_at_mid-gap": "0.36 eV, or 8% of HSE06's binding energy", "all_give_the_reaction_with_the_elements_one_sign": true, "all_give_one_effect_on_the_gap": true}, "bare_at_mid-gap_in_HSE06": [{"charge": "0", "net_spin_moment_mu_B": 0, "atoms": [{"atom": "Al246", "bonds_angstrom": {"O130": 1.756, "O61": 1.765, "O123": 1.769, "O72": 1.814}, "bond_angles_degrees": [104.6, 106.4, 107.1, 107.5, 113.8, 116.9], "iao_charge": 1.25}], "new_bonds_angstrom": {"O61–Al246": 1.77, "O72–Al246": 1.81, "O123–Al246": 1.77, "O130–Al246": 1.76}, "largest_move_of_a_host_atom_angstrom": {"within 5 Å": 0.13, "beyond": 0.04}, "included_correction_for_periodic_images_eV": 0.0}], "passivated_in_HSE06": [{"charge": "+1", "net_spin_moment_mu_B": 0, "atoms": [{"atom": "Al246", "bonds_angstrom": {"O130": 1.73, "O123": 1.74, "O72": 1.801, "O61": 1.805}, "bond_angles_degrees": [104.2, 104.3, 106.7, 109.6, 110.6, 121.1], "iao_charge": 1.27}, {"atom": "H247", "bonds_angstrom": {"O61": 0.999}, "iao_charge": 0.38}, {"atom": "Zn54", "bonds_angstrom": {"O62": 1.969, "O205": 2.025, "O224": 2.084, "O108": 2.11}, "bond_angles_degrees": [81.7, 102.4, 106.7, 115.6, 117.3, 133.0], "iao_charge": 1.51, "iao_charge_in_the_clean_stack": 1.52}, {"atom": "O61", "bonds_angstrom": {"H247": 0.999, "Al246": 1.805, "Ga11": 1.906}, "bond_angles_degrees": [101.6, 112.6, 137.8], "iao_charge": -0.77, "iao_charge_in_the_clean_stack": -0.92}], "new_bonds_angstrom": {"Zn54–O108": 2.11, "O61–Al246": 1.8, "O61–H247": 1.0, "O72–Al246": 1.8, "O123–Al246": 1.74, "O130–Al246": 1.73}, "broken_bonds_angstrom": {"Zn54–O61": 3.17}, "largest_move_of_a_host_atom_angstrom": {"within 5 Å": 0.69, "beyond": 0.12}, "included_correction_for_periodic_images_eV": 0.04, "near_atoms_angstrom": {"O61": [-0.84, -0.06, -0.05], "Al246": [0.7, -0.82, 0.5], "H247": [-0.7, 0.82, -0.5], "O130": [1.71, 0.52, 0.92], "O72": [1.51, -1.67, -0.87], "O123": [0.2, -1.98, 1.69], "O128": [-0.55, 2.36, -1.16], "Ga11": [-2.63, 0.12, 0.57], "Zn56": [1.16, 1.3, 2.68], "In37": [0.92, 3.21, 0.05], "Ga5": [0.49, -2.49, -2.23], "O205": [-3.0, 1.0, -1.33], "O203": [-0.85, -3.22, -0.9], "O65": [-2.67, 1.89, 1.24], "O224": [-0.97, -1.64, -3.1], "Zn54": [-2.2, 0.04, -2.92], "Ga16": [0.08, 2.19, -2.93], "In25": [0.36, -3.97, 1.0], "In32": [-2.69, 3.01, -1.15], "O243": [2.92, -1.17, 2.84], "O62": [-1.21, 1.4, -3.95], "O108": [-4.23, -0.19, -3.42]}}], "hydrogen's_vibrations_in_r²SCAN": {"charge": "+1", "stretches_with_only_that_bond's_atoms_moving_per_cm": [{"bond": "O61–H247", "length_angstrom": 1.007, "with_H": {"harmonic": 2891, "anharmonic_fundamental": 2393}, "with_D": {"harmonic": 2105, "anharmonic_fundamental": 1855}}], "harmonic_modes_of_its_H_with_all_other_atoms_held_per_cm": [958, 1292, 2796], "their_zero_point_energy_eV": {"H": 0.313, "D": 0.221}}, "higher_forms_with_the_passivant": {"charge +1": {"r²SCAN": [{"eV_higher": 0.18, "net_spin_moment_mu_B": 0, "new_bonds_angstrom": {"Zn54–O108": 2.13, "O61–Al246": 1.76, "O72–Al246": 1.82, "O123–Al246": 1.76, "O128–H247": 1.07, "O130–Al246": 1.76}, "broken_bonds_angstrom": {"Zn54–O61": 3.02}}, {"eV_higher": 0.25, "net_spin_moment_mu_B": 0, "new_bonds_angstrom": {"Zn54–O108": 2.24, "O61–Al246": 1.72, "O72–Al246": 1.79, "O123–Al246": 1.85, "O123–H247": 0.98, "O130–Al246": 1.75}, "broken_bonds_angstrom": {"In30–O123": 2.54, "Zn54–O61": 2.83}}, {"eV_higher": 0.37, "net_spin_moment_mu_B": 0, "new_bonds_angstrom": {"In28–O212": 2.2, "Zn52–O188": 2.1, "Zn53–O223": 2.02, "O61–Al246": 1.75, "O72–Al246": 1.8, "O83–H247": 0.99, "O123–Al246": 1.76, "O130–Al246": 1.77}, "broken_bonds_angstrom": {"In28–O223": 3.12, "In37–O188": 2.78, "Zn53–O83": 3.05}}, {"eV_higher": 0.57, "net_spin_moment_mu_B": 0, "new_bonds_angstrom": {"Zn54–O108": 2.3, "O61–Al246": 1.72, "O72–Al246": 1.8, "O123–Al246": 1.74, "O130–Al246": 1.83, "O130–H247": 0.97}, "broken_bonds_angstrom": {"Zn54–O61": 2.74}}, {"eV_higher": 0.71, "net_spin_moment_mu_B": 0, "new_bonds_angstrom": {"Zn49–O61": 2.08, "Zn54–O108": 2.25, "O61–Al246": 1.76, "O72–Al246": 1.8, "O123–Al246": 1.74, "O130–Al246": 1.79, "O130–H247": 0.98}, "broken_bonds_angstrom": {"In36–O130": 3.32, "Zn49–O178": 2.44, "Zn54–O61": 2.7}}, {"eV_higher": 1.59, "net_spin_moment_mu_B": 0, "new_bonds_angstrom": {"In37–O130": 2.2, "Zn52–O179": 2.25, "Zn54–O108": 2.11, "O61–Al246": 1.78, "O61–H247": 0.99, "O72–Al246": 1.77, "O123–Al246": 1.72, "O203–Al246": 1.86}, "broken_bonds_angstrom": {"Ga5–O203": 2.34, "In25–O203": 2.82, "Zn54–O61": 3.15}}]}}, "charges_tried_and_not_held_with_the_passivant": {"r²SCAN": {"+3": "a hole lay in the stack's own filled states, wholly or in part", "0": "an electron lay in the stack's own empty states, wholly or in part"}}, "run_times": ["r²SCAN relaxation in our DFT code, 65 runs (245 to 246 atoms): 71 to 609 s each on 16 vCPUs (AMD EPYC, Intel Xeon).", "search of the defect's forms with the learned potential PET-MAD, 6 runs (245 to 246 atoms): 296 to 614 s each on 16 vCPUs (AMD EPYC, Intel Xeon).", "r²SCAN single point with a search for lower states in our DFT code, 7 runs (245 to 246 atoms): 120 to 210 s each on 16 vCPUs (AMD EPYC, Intel Xeon).", "r²SCAN rough single points on the proposed forms in our DFT code, 12 runs (245 to 246 atoms): 27 to 161 s each on 16 vCPUs (AMD EPYC, Intel Xeon).", "relaxations with a learned potential, and not DFT, 10 runs (245 to 246 atoms): 7 to 17 s each on one shared H100.", "HSE06 relaxation in our DFT code, 7 runs (245 to 246 atoms): 16 to 69 s each on one H200.", "HSE06 single point with a search for lower states in our DFT code, 4 runs (245 to 246 atoms): 36 to 47 s each on one H200.", "HSE06 relaxation in our DFT code, 2 runs (245 to 246 atoms): 356 to 361 s each on 16 vCPUs (AMD EPYC).", "HISS single point with a search for lower states in our DFT code, 3 runs (245 to 246 atoms): 61 to 68 s each on one H200.", "TASK single point with a search for lower states in our DFT code, 2 runs (245 atoms): 119 to 142 s each on 16 vCPUs (AMD EPYC).", "r²SCAN displacements of hydrogen in our DFT code (246 atoms): 531 s on 16 vCPUs (AMD EPYC).", "HSE06 relaxation in our DFT code (246 atoms): 61 s on one H100.", "HSE06 single point with a search for lower states in our DFT code (246 atoms): 37 s on one H100."]}